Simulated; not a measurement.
{"formula": "Y2CuGa", "space_group": "P2_1/m", "property": "orbital make-up of the electronic states", "method": {"name": "r²SCAN, with Löwdin's projections of the states", "program": "our DFT code", "known_error": "In our tests on 61 crystals, our DFT code and VASP agreed within 0.05 eV on a centre and 1 point on a share nine times in ten, but another choice of orbitals often changes a share by 10 to 60% of itself, and typically moves a centre by 0.1 eV, or by 0.3 for an early metal's d and 0.7 for a metal's p."}, "notes": ["Our DFT code projects the states on free atoms' orbitals, made orthogonal by Löwdin's method, and our own script averages over energy, so counts and shares are approximate.", "A shell's centre is the mean energy of the middle 80% of its filled states, over all its element's atoms, and its marks are the means around their 10% and 90% points. Its count includes its share of the bonds, so a formally empty shell has one too.", "Energies are from the Fermi level, and states are counted down to −12 eV, or −17 for Y 4d, Ga 4s and Ga 4p. A shell may have gaps between its marks, so its centre is a mean and needn't be a level. Weight in a distant band can pull a mark far out, and the centre too.", "Densities of states are of both spins, and are converged to about 5%, except beside narrow peaks and in dips. Those at the Fermi level are averaged over about 0.1 eV, so beside a steep edge they take in its tail.", "The rest of the states lies in shells that aren't named, such as most elements' outer s, or in no orbital, as between the atoms. Most metals' empty p shells aren't projected on, so their neighbours' counts and shares take in part of that weight.", "The d shell of Y is wide enough to take in part of the neighbours' states, so its weight in the filled states and at the Fermi level can be too high."], "caution": "The crystal's structure or ground state is in some doubt; see the notes after the results.", "structure": {"cell": {"a": 5.873, "b": 4.279, "c": 7.705, "beta": 109.53}, "sites": [["Y", "2e", 0.2161, 0.25, 0.4388], ["Y", "2e", 0.2187, 0.25, 0.918], ["Cu", "2e", 0.6275, 0.25, 0.2844], ["Ga", "2e", 0.6578, 0.25, 0.7884]], "relaxed_in": "r²SCAN", "starting_structure": "a calculated one from the Alexandria database"}, "values": {"filled_shells": {"Y 4d": {"electrons_per_atom": 2.0, "centre_eV": -1.7, "lower_mark_eV": -4.9, "upper_mark_eV": -0.3}, "Cu 3d": {"electrons_per_atom": 9.7, "centre_eV": -3.2, "lower_mark_eV": -3.5, "upper_mark_eV": -2.8}, "Ga 4s": {"electrons_per_atom": 1.2, "centre_eV": -6.22, "lower_mark_eV": -7.3, "upper_mark_eV": -2.7}, "Ga 4p": {"electrons_per_atom": 2.8, "centre_eV": -1.65, "lower_mark_eV": -3.9, "upper_mark_eV": -0.4}}, "states_at_the_fermi_level_per_eV_per_atom": 0.57, "mean_states_per_eV_per_atom_in_ranges_from_the_fermi_level": {"−1.5 to 0 eV": 0.76, "−0.3 to 0 eV": 0.66, "0 to 0.3 eV": 0.69, "0 to 1.5 eV": 0.79}, "shares_at_the_fermi_level_percent": {"Y 4d": 65, "Ga 4p": 17, "Cu 3d": 4, "Ga 4s": 1, "the rest": 13}, "states_at_the_fermi_level_per_eV_per_atom_of_its_element": {"Y 4d": 0.75, "Cu 3d": 0.096, "Ga 4s": 0.02, "Ga 4p": 0.4}}, "ground_state": {"method": "r²SCAN", "program": "our DFT code", "energy_above_hull_meV_per_atom": 29, "magnetic_order": "ferromagnetic", "kind_of_order_is_decided_in_this_method": false}, "notes_on_the_results": {"notes": ["Within 1.5 eV of the Fermi level the density of states, per eV and atom and averaged over about 0.1 eV, is highest (1.19) at −0.55 eV. It stays above half of that from −1.33 to −0.12 eV. Within 1.5 eV of the Fermi level it is lowest (0.47) at the lower end of that range.", "The remaining notes are on the crystal's structure and ground state.", "DFT often gives a metal weak moments that the real one lacks, so this one's may not be real."]}, "run_times": {"this_property": ["Our DFT code, r²SCAN single point with density of states (8 atoms, 280 k-points, 1,620-point k-mesh for the density of states, spin-polarised): 2.1 min on 16 vCPUs (Intel Xeon)."]}}